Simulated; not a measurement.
{"formula": "Pb2ZrTiO6", "space_group": "I4mm", "property": "orbital make-up of the electronic states", "method": {"name": "r²SCAN, with Löwdin's projections of the states", "program": "our DFT code", "known_error": "In our tests on 61 crystals, our DFT code and VASP agreed within 0.05 eV on a centre and 1 point on a share nine times in ten, but another choice of orbitals often changes a share by 10 to 60% of itself, and typically moves a centre by 0.1 eV, or by 0.3 for an early metal's d and 0.7 for a metal's p."}, "notes": ["Our DFT code projects the states on free atoms' orbitals, made orthogonal by Löwdin's method, and our own script averages over energy, so counts and shares are approximate.", "A shell's centre is the mean energy of the middle 80% of its filled states, over all its element's atoms, and its marks are the means around their 10% and 90% points. Its count includes its share of the bonds, so a formally empty shell has one too.", "What a shell has below the lowest energy that is counted, as in the 2s bands of N, O and F, is left out, so its count can be short.", "Energies are from the valence-band top, and states are counted down to −12 eV, or −17 for Pb 6s. A shell may have gaps between its marks, so its centre is a mean and needn't be a level. Weight in a distant band can pull a mark far out, and the centre too.", "The shares of the highest filled and the lowest empty state are means over any states that are degenerate with them. Those within 0.3 eV can differ, since a flatter band nearby can outweigh that state.", "The rest of the states lies in shells that aren't named, such as most elements' outer s, or in no orbital, as between the atoms. Most metals' empty p shells aren't projected on, so their neighbours' counts and shares take in part of that weight.", "These states are calculated without spin–orbit coupling, which would split Pb 6p.", "The remaining notes are on the crystal's structure and ground state.", "The gap in r²SCAN is typically 20 to 30% too narrow, by our tests."], "caution": "The crystal's structure or ground state is in some doubt; see the notes after the results.", "values": {"filled_shells": {"Pb 6s": {"electrons_per_atom": 1.9, "centre_eV": -5.7, "lower_mark_eV": -7.4, "upper_mark_eV": -0.9}, "Pb 6p": {"electrons_per_atom": 0.9, "centre_eV": -3.28, "lower_mark_eV": -4.6, "upper_mark_eV": -1.3}, "Zr 4d": {"electrons_per_atom": 1.8, "centre_eV": -3.51, "lower_mark_eV": -5.8, "upper_mark_eV": -1.6}, "Ti 3d": {"electrons_per_atom": 1.9, "centre_eV": -3.42, "lower_mark_eV": -5.0, "upper_mark_eV": -1.8}, "O 2p": {"electrons_per_atom": 4.9, "centre_eV": -2.51, "lower_mark_eV": -4.6, "upper_mark_eV": -1.0}}, "shares_within_0.3_eV_of_the_valence_band_top_percent": {"O 2p": 71, "Pb 6s": 23, "Pb 6p": 4, "Ti 3d": 1, "the rest": 1}, "shares_within_0.3_eV_of_the_conduction_band_bottom_percent": {"Ti 3d": 74, "Zr 4d": 17, "Pb 6p": 4, "O 2p": 3, "the rest": 1}, "shares_of_the_highest_filled_state_percent": {"O 2p": 73, "Pb 6s": 23, "Pb 6p": 3, "the rest": 1}, "shares_of_the_lowest_empty_state_percent": {"Ti 3d": 75, "Zr 4d": 23, "Pb 6p": 2}}, "structure": {"cell": {"a": 5.679, "c": 8.428}, "sites": [["Pb", "4b", 0, 0.5, 0], ["Zr", "2a", 0, 0, 0.2235], ["Ti", "2a", 0, 0, 0.7208], ["O", "2a", 0, 0, 0.4527], ["O", "2a", 0, 0, 0.9351], ["O", "8c", 0.2427, 0.2427, 0.6829]], "relaxed_in": "r²SCAN", "starting_structure": "an ordered model of a disordered alloy, made by putting other elements into a structure from the Materials Project or the Crystallography Open Database and relaxing it with the learned potential PET-OMat"}, "ground_state": {"method": "r²SCAN", "program": "our DFT code", "energy_above_hull_meV_per_atom": 31, "magnetic_order": "none"}, "notes_on_the_results": {"notes": ["The remaining notes are on the crystal's structure and ground state.", "Another structure of this formula, one from the Materials Project in space group P4mm, lies 10 meV per atom below the crystal."]}, "run_times": {"this_property": ["Our DFT code, r²SCAN single point with density of states (10 atoms, 6×6×6 k-mesh, 13×13×13 k-mesh for the density of states): 15 s on 16 vCPUs (AMD EPYC)."]}}